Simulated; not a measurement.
{"step": "MoO(NH2)Cl* + H* → MoO(NH2)* + HCl*", "face": "β-Mo₂N(001)", "about": "Part of a network of reactions for the thermal atomic layer deposition of Mo2N on itself. The slab was cut from the crystal at rev-vdW-DF2's lattice (a = 4.244, c = 7.987 Å), and is 10.3 Å thick, with its lowest 67% of atoms held and Mo and N outermost. In rev-vdW-DF2 it had the lowest surface energy of 12 endings with the film's own formula, of 8 low-index faces that aren't polar, each in its smallest cell. In rev-vdW-DF2's tests of this slab with Cl, CO and an adatom, a finer k-mesh than the energies' moved an energy of adsorption by up to 0.03 eV (1.3%), a wider cell (where the site was the same) by 0.01 eV (0.4%), and more held layers by 0.01 eV (0.6%), where the percentages are of those energies' mean size. In rev-vdW-DF2 3.5% of the bulk crystal's phonon modes are imaginary, down to 125i cm⁻¹, so it may distort, though this slab didn't. By that functional's static energies this ending would take up more N wherever the film is stable, so a lone fragment here binds to a face that would probably be partly covered. Vibrations are taken on a rigid slab, so by the reduced mass the stretch of a bond to one of its N, other than H's, can be a quarter or more too low. The film is taken to be this form of the crystal, though it may grow in another, or be amorphous.", "method": "Plane-wave PAW DFT in our DFT code. rev-vdW-DF2 made the structures and vibrations, from starts that learned potentials proposed, and r²SCAN+rVV10, optB88-vdW and RPBE are single points on those structures. optB88-vdW is close kin to rev-vdW-DF2, so their agreement shows little, and RPBE has no dispersion, so it binds large fragments too weakly. A star marks what is adsorbed. Each fragment is alone in its cell on a clean face, where a film that grows is crowded and rough. Energies are electronic, with no zero-point energy unless they say so. The slab is Mo72N36, with its lowest 72 atoms held, in a cell of 1.08 nm² by 27.5 Å, with a dipole correction. Its k-mesh is 2×2 shifted for structures and 3×3 shifted for energies, which are extrapolated from a Gaussian smearing of 0.2 eV. Each energy had a search for lower electronic states. rev-vdW-DF2's also tested for a magnet, and the other methods have spin only where it found one. Wavenumbers are with the slab held still, so by the reduced mass the stretch of a bond to one of its atoms is too low, by up to about half where that atom is much the lighter. Reactants and products are each at their lowest found, and apart, from runs that aren't among those timed here. Atoms count as bonded within 1.22 times the sum of their covalent radii plus 0.1 Å, and hollows of different stacking aren't told apart.", "search": "The learned potential PET-MAD began 36 scans and 80 guesses with the bonds half made, and refined the lowest. Another learned potential climbed from 32 copies of the lowest tops. DFT tried 1 of the lowest paths, and a lower one may exist. Moves between sites and conformers are taken to be faster than the step. One calculator jumped between all these structures, which is the likely cause of any warning on its trajectory's energy.", "known_errors": ["Against 15 barriers of small molecules on Ru, Rh, Ir and NiAl, derived from measurements (three are those of functionals that match molecular beams, one of them RPBE), the mean absolute error was 0.41 eV (46% of the mean size) in rev-vdW-DF2, 0.50 (55%) in r²SCAN+rVV10, 0.35 (39%) in optB88-vdW and 0.16 (18%) in RPBE. On average rev-vdW-DF2 put the 7 from the gas 0.56 eV (77%) too low, the 5 splittings on the surface 0.29 eV (31%) too low and the 3 recombinations 0.28 eV (22%) too high. In rev-vdW-DF2, 29 differences between them of over 0.2 eV (0.87 on average) were 58% off, and 86% had the right sign. So rev-vdW-DF2 missed our pass mark (0.2 eV and 25%, with differences under 50% off and 85% right in sign). RPBE met it. Trends between faces are barely tested. No measured case had a halogen, a precursor or a large ligand, or was on Mo or a silicide.", "In all 26 whole reactions that were checked against tabulated enthalpies (of metal halides, carbonyls and RuO₄), all four methods put the way from the gaseous precursor to the film too far uphill, by a mean 1.6 to 1.9 eV a molecule (47% to 57% of the mean size). Their spread doesn't show this error, and how it's shared among the steps is unknown.", "A random 162 steps were searched again on PET-MAD alone, about three times as hard and from another seed. In rev-vdW-DF2 its top was over 0.1 eV lower (about 14% of a typical barrier) in 24, and that much higher in 11. Only 10 of the lower ones were converged saddles that lead to the products, and those were at most 0.5 eV lower.", "As a test of the program alone, VASP made r²SCAN+rVV10 single points on the same structures for 1099 steps of smaller fragments without spin. Its barriers differed from our DFT code's by a mean 0.004 eV (0.6% of their mean size), and by at most 0.03."], "outcome": "On the lowest proposed path DFT couldn't converge this step's saddle, so the barrier is only an estimate, which may be too high or too low. The top is no stationary point: DFT relaxed it with its reacting coordinates held where PET-MAD's path was highest, and with springs on any other bond within the adsorbate that was about to part. Its distances from the slab were held too, as a first relaxation slid away from that point or was otherwise unsound. ", "reaction_energy_eV": {"rev-vdW-DF2": 1.75, "r²SCAN+rVV10": 1.91, "optB88-vdW": 1.71, "RPBE": 1.6, "range": "0.31 eV, 18% of their mean size (0.20 eV without RPBE)", "signs": "agree"}, "in_rev-vdW-DF2": {"apart": {"MoO(NH2)Cl*": "Mo to 4 Mo; Cl to 1 Mo; N to 1 Mo; O to 1 Mo", "H*": "H to 4 Mo", "MoO(NH2)*": "Mo to 4 Mo; N to 1 Mo; O to 1 Mo", "HCl*": "Cl to 1 Mo"}, "at_the_top": {"bonds_to_the_slab_Å": {"Mo1–N(s)": [1.99], "Mo1–Mo(s)": [2.52, 2.55, 3.19, 3.19], "N3–Mo(s)": [2.22], "O6–Mo(s)": [2.02]}, "own_bonds_Å": {"Mo1–N3": 2.18, "N3–H4": 1.03, "N3–H5": 1.02, "Mo1–O6": 1.87, "Cl2–H7": 1.3}, "bader_charge_e": -0.53, "bader_charges_e": {"Mo1": 1.03, "Cl2": -0.27, "N3": -1.21, "H4": 0.33, "H5": 0.34, "O6": -0.99, "H7": 0.23}, "work_function_eV": {"clean": 4.15, "with_it": 3.73}, "d_band_centre_of_the_bonded_atoms_when_clean_eV": -0.3, "largest_move_of_a_slab_atom_Å": 0.35, "wavenumbers_cm-1": "70i 43 82 111 138 148 241 281 295 328 359 435 473 558 686 714 748 1480 2685 3322 3405", "structure_Å": "Mo1 0.00 0.00 1.55; Cl2 -0.20 3.22 2.49; N3 1.18 -1.81 1.86; H4 2.05 -1.71 2.39; H5 0.68 -2.62 2.24; O6 -1.46 1.13 1.84; H7 0.35 4.37 2.76; Mo(s) -1.56 0.97 -0.18; Mo(s) 1.53 -2.08 -0.32; N(s) -0.02 -0.67 -0.33; Mo(s) 1.53 1.03 -0.20; Mo(s) -1.59 -2.08 -0.26"}}, "run_times": ["a search for a fragment's poses with the learned potential PET-MAD (114 atoms): 842 s on 16 vCPUs (AMD EPYC).", "a search for a step's saddles with the learned potential PET-MAD (115 atoms): 5,027 s on 16 vCPUs (Intel Xeon).", "rev-vdW-DF2 search for a saddle and its ends in our DFT code, with the learned potential PET-MAD choosing the steps, 2 runs (115 atoms): 2,038 to 2,121 s each on 16 vCPUs (Intel Xeon).", "rev-vdW-DF2 relaxation of a slab in our DFT code (108 atoms): 56 s on 16 vCPUs (AMD EPYC).", "rev-vdW-DF2 single point on a slab in our DFT code, with a search for lower electronic states, 3 runs (108 to 115 atoms): 31 to 1,487 s each on 16 vCPUs (AMD EPYC, Intel Xeon).", "r²SCAN+rVV10 single point on a slab in our DFT code, with a search for lower electronic states, 2 runs (108 to 115 atoms): 227 to 726 s each on 16 vCPUs (AMD EPYC, Intel Xeon).", "optB88-vdW single point on a slab in our DFT code, with a search for lower electronic states, 2 runs (108 to 115 atoms): 95 to 301 s each on 16 vCPUs (Intel Xeon).", "RPBE single point on a slab in our DFT code, with a search for lower electronic states, 2 runs (108 to 115 atoms): 122 to 134 s each on 16 vCPUs (Intel Xeon).", "searches for saddles and their ends with a learned potential, and not DFT (115 atoms): 32 s on one shared H100.", "rev-vdW-DF2 relaxation of a held top in our DFT code, with the learned potential PET-MAD choosing the steps (115 atoms): 450 s on 16 vCPUs (AMD EPYC).", "rev-vdW-DF2 force constants of an adsorbate by finite differences in our DFT code, 2 runs (115 atoms): 904 to 2,984 s each on 16 vCPUs (Intel Xeon)."]}